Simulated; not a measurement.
{"formula": "Ga2Se3", "space_group": "Cc", "property": "relaxed structure and ground state", "method": {"name": "r²SCAN", "program": "dft", "in_general": "The crystal is relaxed with density functional theory in a plane-wave PAW code, using r²SCAN, a meta-GGA functional, with spin. DFT starts from a learned potential's guess (PET-MAD or PET-OMat) where that lies near the starting structure, and from the starting structure too where the guess goes far. A few collinear magnetic orders are tried wherever a moment survives, and the relaxation keeps the starting symmetry unless such an order lowers it. All this is at 0 K, for perfectly ordered crystals, without zero-point energy, spin–orbit coupling, a Hubbard U or long-range dispersion forces."}, "values": {"volume_Å3_per_atom": 25.25, "density_g_per_cm3": 4.95, "formation_energy_eV_per_atom": -0.704, "cohesive_energy_eV_per_atom": 3.36, "band_gap_eV": 1.62, "least_direct_gap_eV": 1.62, "magnetic_order": "none"}, "structure": {"cell": {"a": 6.727, "b": 11.829, "c": 6.696, "beta": 108.6}, "sites": [["Ga", "4a", 0, 0.085, 0], ["Ga", "4a", 0.032, 0.2514, 0.5036], ["Se", "4a", 0.1342, 0.4146, 0.3631], ["Se", "4a", 0.145, 0.2565, 0.8898], ["Se", "4a", 0.1617, 0.0782, 0.3849]], "relaxed_in": "r²SCAN", "starting_structure": "a measured one from the Crystallography Open Database", "before_relaxation": {"space_group": "Cc", "cell": {"a": 6.66, "b": 11.65, "c": 6.66, "beta": 108.12}, "sites": [["Ga", "4a", 0, 0.0798, 0], ["Ga", "4a", 0.0301, 0.2568, 0.5033], ["Se", "4a", 0.1312, 0.4207, 0.3632], ["Se", "4a", 0.1411, 0.2572, 0.8927], ["Se", "4a", 0.1678, 0.0818, 0.3884]]}}, "measured": ["Measured at an unlisted temperature: a = 6.660 Å, b = 11.650 Å, c = 6.660 Å and β = 108.12° (Acta Crystallographica C 39, 968, 1983; COD 2020137). The relaxed volume is 2.8% larger. In the measured cell, the relaxed fractional coordinates put every atom within 0.08 Å of its measured place."], "notes_on_the_results": {"notes": ["Relaxed Ga₂Se₃: space group Cc, 10 atoms in the primitive cell, 25.25 Å³ per atom, 4.95 g/cm³", "Neighbours: Ga1 has 4 Se (1 at 2.34 and 3 at 2.46 Å) [GaSe₄ tetrahedron, angles 102 to 118°]. Ga2 has 4 Se at 2.34 to 2.47 Å [GaSe₄ tetrahedron, angles 106 to 112°]. Se1 has 2 Ga at 2.34 Å (105° apart). Se2 has 3 Ga (1 at 2.45, 1 at 2.46 and 1 at 2.47 Å). Se3 has 3 Ga at 2.46 Å. The shortest Ga–Ga distance is 3.70 Å.", "Formation energy: −0.704 eV per atom, from α-Ga (space group Cmce) and trigonal Se (space group P3_121).", "Magnetism: no moments survive from a start with parallel spins.", "Band gap (r²SCAN): 1.62 eV, direct, at Γ."]}, "run_times": {"this_calculation": ["r²SCAN single point, 2 runs (10 atoms): 22 s (36 k-points, spin-polarised) and 80 s (180 k-points) on 4 vCPUs.", "r²SCAN relaxation (10 atoms, 36 k-points, 5 steps): 20 s on 4 vCPUs (Intel Xeon 6975P-C).", "r²SCAN single point with band energies, 2 runs (10 atoms, 36 k-points): 6 s (bands at 5 k-points) and 14 s (bands at 68 k-points) on 4 vCPUs (AMD EPYC).", "Together these used 9.5 vCPU-minutes."]}}